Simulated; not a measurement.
{"formula": "NiS2", "space_group": "Pa-3", "property": "the elastic constants, and the bulk, shear and Young's moduli", "method": {"name": "small strains, starting from the crystal as relaxed in vdW-DF2", "program": "VASP 6.6.1", "run_in": "vdW-DF2", "as_run": ["VASP strained the relaxed crystal, in vdW-DF2."], "in_general": "The cell is strained slightly along each independent direction, its atoms are relaxed, and the elastic constants are read from the stresses, in the ground state's own method and magnetic order. The moduli are Hill's means for a dense polycrystal at 0 K. They say how a perfect crystal gives at first, and nothing of when it yields or breaks. Our DFT code, VASP or ABINIT gives the forces and stresses, and our own scripts fit the constants to them. Outside our DFT code they also relax the atoms, and they correct VASP's stress for its cutoff.", "caveats": ["The ground state's runs didn't search the filling of the open d or f shell, so a state of lower energy, perhaps with a gap, may have been missed."]}, "notes": ["VASP strained the relaxed crystal, in vdW-DF2."], "values": {"bulk_modulus_in_GPa": 69, "shear_modulus_in_GPa": 41, "Young's_modulus_in_GPa": 103}, "structure": {"cell": {"a": 5.905}, "sites": [["Ni", "4a", 0, 0, 0], ["S", "8c", 0.396, 0.396, 0.396]], "relaxed_in": "vdW-DF2", "starting_structure": "a measured one from the Crystallography Open Database"}, "notes_on_the_results": {"notes": ["Elastic constants in GPa (atoms relaxed under strains of about 2%, averaged over magnetic domains): C₁₁ = 114, C₁₂ = 46.7, C₄₄ = 46.8.", "A polycrystal, by Hill's mean: bulk modulus 69.0 GPa, shear modulus 41.0 GPa, Young's modulus 103 GPa, Poisson's ratio 0.25."]}, "run_times": {"this_calculation": ["The learned potential PET-OMat, finite-difference Hessian to precondition DFT's relaxation, 7 runs (24 atoms): 14 to 15 s each on 4 vCPUs (AMD EPYC), summing to 1.7 min.", "VASP, vdW-DF2 relaxation in a fixed cell for the elastic constants, 7 runs (24 atoms, 500 k-points, spin-polarised): from 99 min (3 steps) to 6.7 h (9 steps) on 32 vCPUs, summing to 29 h.", "Together these used 913 vCPU-hours."]}}